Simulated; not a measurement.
{"formula": "MgHg2", "space_group": "I4/mmm", "property": "electric field gradients and quadrupole couplings", "method": {"name": "r²SCAN", "program": "dft", "known_error": "These runs use's own PAW data, which differ from the ground state's."}, "notes": ["The gradients are for atoms at rest. Vzz is the tensor's principal value of largest size. A coupling is the size of eQVzz/h, for the isotope's tabulated quadrupole moment Q (Stone, IAEA, INDC(NDS)-0833, 2021).", "Spin–orbit coupling is left out, which can move the gradients at and beside Hg. In our tests it moved some heavy elements' by next to nothing, and Bi's in Bi₂Se₃ by over half.", "We haven't compared a gradient at Hg with measurement, so the known error doesn't cover it."], "caution": "Some of these results are doubtful; see the notes after them.", "values": {"sites": {"Mg": {"Vzz_1e21_V_per_m2": -1.37, "asymmetry": 0.0, "isotope": "25Mg", "quadrupole_coupling_size_MHz": 6.61, "highest_NQR_line_MHz": 1.98}, "Hg": {"Vzz_1e21_V_per_m2": -18.2, "asymmetry": 0.0, "Vzz_axis": "along c (along its bonds to Hg and Mg)", "isotope": "201Hg", "quadrupole_coupling_size_MHz": 170, "highest_NQR_line_MHz": 85.1}}}, "structure": {"cell": {"a": 3.866, "c": 8.725}, "sites": [["Mg", "2a", 0, 0, 0], ["Hg", "4e", 0, 0, 0.3329]], "relaxed_in": "r²SCAN", "starting_structure": "a measured one from the Crystallography Open Database"}, "ground_state": {"method": "r²SCAN", "program": "dft", "energy_above_hull_meV_per_atom": 19, "magnetic_order": "none"}, "notes_on_the_results": {"notes": ["At Mg, a coarser mesh of k-points may change the gradient by up to a quarter, or by 0.04 × 10²¹ V/m² where it is small."]}, "run_times": {"this_property": ["r²SCAN single point with electric field gradients (3 atoms, 16,200 k-points): 50 s on 4 vCPUs (Intel Xeon).", "r²SCAN single point with electric field gradients on a coarser k-mesh as a check (3 atoms, 6,615 k-points): 40 s on 4 vCPUs (Intel Xeon).", "Together these used 6.0 vCPU-minutes."]}}